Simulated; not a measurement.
{"formula": "Ba2AgBi", "space_group": "P4/mmm", "property": "band gap", "method": {"name": "HSE06, without phonons or spin–orbit coupling, but for the values that name the coupling", "program": "dft", "known_error": "In our tests HSE06 closed several narrow gaps, of up to 0.3 eV, and an optical one of 0.75 eV. A zero can also be false where the real crystal has a lower symmetry."}, "caution": "The crystal's structure or ground state is in some doubt; see the notes after the results.", "structure": {"cell": {"a": 5.806, "c": 4.33}, "sites": [["Ba", "2e", 0, 0.5, 0.5], ["Ag", "1a", 0, 0, 0], ["Bi", "1c", 0.5, 0.5, 0]], "relaxed_in": "r²SCAN+rVV10", "starting_structure": "a calculated one from the Alexandria database"}, "values": {"band_gap_eV": 0.0, "band_gap_with_spin_orbit_eV": 0.0}, "ground_state": {"method": "r²SCAN+rVV10", "program": "dft", "energy_above_hull_meV_per_atom": 125, "band_gap_eV": 0.0, "band_gap_with_spin_orbit_eV": 0.0, "magnetic_order": "none"}, "notes_on_the_results": {"notes": ["When HSE06 is made self-consistent with spin–orbit coupling, there is still no gap.", "The remaining notes are on the crystal's structure and ground state.", "Another structure of this formula, one from the Materials Project in space group Fm-3m, lies 77 meV per atom below the crystal."]}, "run_times": {"this_property": ["HSE06 single point with band energies (4 atoms, 175 k-points, bands at 5 k-points): 21 s on 16 vCPUs (Intel Xeon).", "r²SCAN+SOC single point with band energies (4 atoms, 180 k-points, with a search for the band edges over many further k-points): 6 s on 16 vCPUs (Intel Xeon).", "HSE06+SOC single point with band energies (4 atoms, 175 k-points, bands at 2 k-points): 70 s on 16 vCPUs (AMD EPYC).", "r²SCAN single point, 2 runs (4 atoms): 3 s (72 k-points) and 17 s (1,408 k-points) on 4 vCPUs (Intel Xeon).", "r²SCAN single point with band energies (4 atoms, 300 k-points, bands at 163 k-points): 20 s on 4 vCPUs (Intel Xeon).", "Together these used 29 vCPU-minutes."]}}